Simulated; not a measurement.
{"formula": "Ni8Si2B", "space_group": "C2/m", "property": "Bader charges", "method": {"name": "r²SCAN, with Bader's analysis of the density", "program": "our DFT code", "known_error": "In our tests on over 100 crystals, our DFT code's and VASP's mean charges of an element differed by 0.01 e in the median, and by about 0.3 e at most, in perchlorates, where our DFT code's match a calculation with all the electrons."}, "notes": ["Sites are numbered by element in the order of the structure's list, and are given only where an element's atoms differ by 0.05 e or more.", "A Bader charge is not an oxidation state: in a salt it's usually smaller, and in an alloy it also counts how the atoms share the space.", "Our own script averages the atoms' charges, and gives any maximum of the density on a bond between two like atoms of a non-metal or metalloid to those atoms.", "Electrons between the atoms, as in an electride, count as an atom's unless the density has a maximum there."], "values": {"mean_charges_e": {"Ni": -0.11, "Si": 0.55, "B": -0.2}, "charges_of_unlike_sites_e": {"Ni1": -0.06, "Ni2": -0.22, "Ni3": -0.14, "Ni4": -0.03}, "mean_basin_volumes_Å3": {"Ni": 10.6, "Si": 10.1, "B": 7.4}}, "structure": {"cell": {"a": 13.121, "b": 3.741, "c": 4.877, "beta": 109.76}, "sites": [["Ni", "4i", 0.1, 0, 0.4139], ["Ni", "4i", 0.145, 0, 0.9521], ["Ni", "4i", 0.2918, 0, 0.7147], ["Ni", "4i", 0.4857, 0, 0.228], ["Si", "4i", 0.3246, 0, 0.2924], ["B", "2a", 0, 0, 0]], "relaxed_in": "r²SCAN", "starting_structure": "a calculated one from the Alexandria database"}, "ground_state": {"method": "r²SCAN", "program": "our DFT code", "energy_above_hull_meV_per_atom": 65, "magnetic_order": "none"}, "run_times": {"this_property": ["Our DFT code, r²SCAN single point with Bader charges (11 atoms, 800 k-points): 29 s on 16 vCPUs (AMD EPYC)."]}}